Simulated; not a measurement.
{"formula": "MgZrBi2", "space_group": "P4/mmm", "property": "Bader charges", "method": {"name": "r²SCAN+rVV10, with Bader's analysis of the density", "program": "our DFT code", "known_error": "In our tests on over 100 crystals, our DFT code's and VASP's mean charges of an element differed by 0.01 e in the median, and by about 0.3 e at most, in perchlorates, where our DFT code's match a calculation with all the electrons."}, "notes": ["A Bader charge is not an oxidation state: in a salt it's usually smaller, and in an alloy it also counts how the atoms share the space.", "Our own script averages the atoms' charges, and gives any maximum of the density on a bond between two like atoms of a non-metal or metalloid to those atoms.", "Electrons between the atoms, as in an electride, count as an atom's unless the density has a maximum there.", "The values leave out spin–orbit coupling."], "structure": {"cell": {"a": 3.89, "c": 6.554}, "sites": [["Mg", "1a", 0, 0, 0], ["Zr", "1b", 0, 0, 0.5], ["Bi", "2h", 0.5, 0.5, 0.2589]], "relaxed_in": "r²SCAN+rVV10", "starting_structure": "a calculated one from the Alexandria database"}, "values": {"mean_charges_e": {"Mg": 1.41, "Zr": 0.97, "Bi": -1.19}, "mean_basin_volumes_Å3": {"Mg": 8.5, "Zr": 19.9, "Bi": 35.4}}, "ground_state": {"method": "r²SCAN+rVV10", "program": "our DFT code", "energy_above_hull_meV_per_atom": 132, "magnetic_order": "none"}, "run_times": {"this_property": ["Our DFT code, r²SCAN+rVV10 single point with Bader charges (4 atoms, 2,016 k-points): 26 s on 4 vCPUs (Intel Xeon)."]}}